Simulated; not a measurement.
{"formula": "ZnSe", "space_group": "P6_3mc", "property": "point defect", "of": {"defect": "In on Zn's site"}, "method": {"name": "r²SCAN supercell at one k-point, searched from several starting structures in PBEsol, corrected for its size, and set against HSE06's band edges", "program": "VASP 6.6.1, with our DFT code for the band edges and the permittivity, and pydefect 0.10.1 for the correction", "known_error": "Twenty donors' levels were 0.15 eV from measured ones on average, but the seven deeper than 0.1 eV were 0.4 off and the worst 1.4; formation energies were 0.5 eV off for Schottky and Frenkel pairs, nearly all in halides, and a like calculation of neutral oxygen vacancies was 0.8 eV off."}, "notes": ["Charges from +1 to −1 were calculated, in a supercell of 48 atoms whose images lie 10.4 Å apart. There, at one mean-value k-point, away from Γ, VASP relaxed ten defect structures with PBEsol, and then, with r²SCAN, the best at each charge that the defect held. A relaxation stops, often at its first step in the second functional, once it is predicted to gain under 4 meV more in the first or 8 meV in the second, and that gain is counted. One that runs out of steps may have up to 50 meV left. The size correction (after Kumagai and Oba) uses a static permittivity of 9.1 to 9.6 by axis.", "The remaining notes are on the crystal's structure and ground state.", "The gap in r²SCAN is typically 20 to 30% too narrow, by our tests."], "caution": "Some of these results are doubtful; see the notes after them.", "values": {"host_band_gap_eV": 2.46, "stable_charges": [1, 0], "further_charges_may_be_stable": true, "transition_levels": [{"charges": "+1/0", "above_valence_band_eV": null, "below_conduction_band_eV": null}], "formation_energy_with_fermi_level_at_valence_band_top_eV": {"+1": -1.06, "0": null, "-1": 3.94}, "formation_energy_with_fermi_level_in_mid_gap_eV": 0.16, "growth_for_these_energies": {"favours_the_defect": "most", "chemical_potentials_from_elements_at_0_K_eV": {"In": 0.0, "Zn": -0.33}, "in_equilibrium_with": ["solid InSe from the Materials Project"]}, "unpaired_electrons": {"+1": 0, "0": 1}}, "structure": {"cell": {"a": 4, "c": 6.57}, "sites": [["Zn", "2b", "1/3", "2/3", 0], ["Se", "2b", "1/3", "2/3", 0.374]], "relaxed_in": "r²SCAN", "starting_structure": "a measured one from the Crystallography Open Database"}, "ground_state": {"method": "r²SCAN", "program": "our DFT code", "energy_above_hull_meV_per_atom": 0, "magnetic_order": "none"}, "notes_on_the_results": {"notes": ["Aligned by the mean electrostatic potential, HSE06's valence-band top lies 0.33 eV below r²SCAN's, and its conduction-band bottom 0.21 eV above r²SCAN's, whose gap is 1.92 eV with the supercell's settings. Unless it is said below, a deep level stays put while those edges move, so its depth changes by that edge's shift.", "It isn't known whether the defect can turn negative.", "At a charge of +1, it has 4 Se at 2.59 Å, where Zn had 4 Se at 2.45 Å. At a charge of 0 the defect has the localised electron. 36% of its orbital is on one In, with 49% in all on four Se nearby. The In's 4 bonds to Se, of 2.59 Å, lengthen by 0.15 Å.", "At a charge of −1 it or the atoms near it can rearrange, but the best such structure that was found misses being stable by 0.24 eV where it comes nearest: it has 4 Se at 2.83 to 3.10 Å, where Zn had 4 Se at 2.45 Å, and lies 0.7 Å off the site, and one Se atom has moved 1.2 Å away from the defect's site.", "These further numbers aren't settled. The distortion that traps the electron costs 0.53 eV, so that its light would peak at 1.79 eV.", "At a charge of 0 the electron is loosely trapped. In our tests such ones came out up to 1.1 eV deeper than in HSE06, so that charge's energy and levels aren't settled.", "These numbers aren't settled, and are only for information. With the Fermi level at the valence-band top, the formation energy came out at 1.25 eV at a charge of 0. A localised carrier's energy is from an orbital of the distorted cell without it, and moves with its band edge from r²SCAN to HSE06. Counted from the valence-band top, the runs put the level (+1/0) at 2.31 eV.", "With the Fermi level less than 1.06 eV above the valence-band top its energy is below zero, so it would form until it had pushed the Fermi level back.", "Only the nearest neighbours are listed, so longer bonds may be left out. HSE06 often makes so wide a gap too narrow, by a few tenths of an eV or, in the widest, by over 2 eV, so levels may lie further from one edge or both than is given, and one just inside the true gap may be missed. The edges' error also passes into the formation energies of charged states, and of those with a shallow or localised carrier.", "Another form of this crystal is 4 meV per atom lower, so this one may be unstable to a distortion that this supercell can't hold."]}, "run_times": {"this_property": ["Our DFT code, r²SCAN single point (4 atoms, 144 k-points): 6 s on 4 vCPUs (AMD EPYC).", "Our DFT code, HSE06 single point (4 atoms, 144 k-points): 9 s on 16 vCPUs (AMD EPYC).", "Our DFT code, r²SCAN single point with band energies (4 atoms, 245 k-points, bands at 4 k-points): 7 s on 4 vCPUs (AMD EPYC).", "Our DFT code, r²SCAN DFPT Γ-point phonons, permittivity and Born charges with their ground state (4 atoms, 196 k-points, further k-points of its own for the field's response): 37 s on 4 vCPUs (AMD EPYC).", "pydefect, finite-size charge corrections, 14 runs: 2 to 3 s each on 4 vCPUs (Intel Xeon), summing to 31 s.", "Its runs, timed or not, include those on the perfect crystal, and any on an element, but not those behind its hull of competing phases."]}}